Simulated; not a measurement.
{"formula": "Ag2Fe2Cl7", "space_group": "P2_1", "property": "magnetic ordering temperature, exchange couplings and magnons", "method": {"name": "r²SCAN+U+rVV10 (U = 2.5 eV on Fe) fit to collinear orders' energies, with a classical Monte Carlo", "program": "The DFT code and UppASD 6.0.2", "known_error": "On oxides and fluorides with a U it was mostly too low, and came within a quarter of the measured ordering temperature for 7 of 9 in our first test but only 1 of 11 in a second, where it gave 0.1 to 2 times the measured one, and it was far too high for a ferromagnetic iodide."}, "notes": ["These values belong to the calculated collinear order, which may well not be the real one, and another order would have others.", "The couplings are from the energies of collinear orders, with the relaxed crystal held. 23 runs were made, in cells of up to 44 atoms. The k-meshes have 12 to 18 points.", "The model leaves out anisotropy, which can hold a collinear order against a small gain.", "The Curie–Weiss temperature is much rougher than an ordering temperature, and can have the wrong sign where couplings compete.", "A coupling's neighbours are the number of such pairs that an atom of its first site has, on average.", "With a U the couplings and magnons may still be too strong. Classical spins order too low, which can hide that in the temperature.", "An element's sites are numbered as they come in the structure.", "The remaining notes are on the crystal's structure and ground state.", "In our tests on five chlorides and bromides, the gap in r²SCAN with a U was up to 1.5 eV too narrow.", "r²SCAN+U+rVV10 can choose the wrong magnetic order, or give one to a crystal that really has none.", "With a U, an order of the d orbitals can distort a crystal far more than it really does."], "caution": "Some of these results are doubtful; see the notes after them.", "structure": {"cell": {"a": 6.52, "b": 12.198, "c": 6.662, "beta": 96.87}, "sites": [["Ag", "2a", 0.0796, 0, 0.2091], ["Ag", "2a", 0.1666, 0.1947, 0.6824], ["Fe", "2a", 0.3372, 0.4771, 0.343], ["Fe", "2a", 0.3686, 0.7176, 0.9314], ["Cl", "2a", 0.0101, 0.5266, 0.1808], ["Cl", "2a", 0.1153, 0.6959, 0.6859], ["Cl", "2a", 0.2128, 0.3951, 0.6365], ["Cl", "2a", 0.2624, 0.7979, 0.1951], ["Cl", "2a", 0.3553, 0.301, 0.1712], ["Cl", "2a", 0.3886, 0.0648, 0.4687], ["Cl", "2a", 0.4969, 0.5553, 0.0304]], "relaxed_in": "r²SCAN+U+rVV10 (U = 2.5 eV on Fe)", "starting_structure": "a calculated one from the Alexandria database"}, "values": {"curie_temperature_K": null, "mean_field_temperature_K": null, "curie_weiss_temperature_K": -111, "model_keeps_the_order": false, "magnon_bandwidth_meV": null, "mean_spins_with_what_they_induce_μB": {"Fe1": 4.0, "Fe2": 5.0}, "chief_couplings": [{"pair": "Fe1–Fe2", "distance_Å": 4.04, "neighbours": 1, "spins": "opposed", "J_meV": -9.0}, {"pair": "Fe1–Fe2", "distance_Å": 4.23, "neighbours": 1, "spins": "opposed", "J_meV": -16.3}, {"pair": "Fe1–Fe2", "distance_Å": 4.88, "neighbours": 1, "spins": "opposed", "J_meV": -0.35}, {"pair": "Fe1–Fe2", "distance_Å": 7.2, "neighbours": 1, "spins": "opposed", "J_meV": -0.7}, {"pair": "Fe1–Fe2", "distance_Å": 7.74, "neighbours": 1, "spins": "opposed", "J_meV": -0.6}, {"pair": "Fe1–Fe2", "distance_Å": 7.93, "neighbours": 1, "spins": "opposed", "J_meV": -0.6}, {"pair": "Fe2–Fe2", "distance_Å": 6.37, "neighbours": 2, "spins": "parallel", "J_meV": -0.14}, {"pair": "Fe2–Fe2", "distance_Å": 6.52, "neighbours": 2, "spins": "parallel", "J_meV": -0.6}, {"pair": "Fe2–Fe2", "distance_Å": 7.89, "neighbours": 2, "spins": "parallel", "J_meV": -0.31}, {"pair": "Fe1–Fe1", "distance_Å": 6.66, "neighbours": 2, "spins": "parallel", "J_meV": -0.4}, {"pair": "Fe1–Fe1", "distance_Å": 6.71, "neighbours": 2, "spins": "parallel", "J_meV": -0.09}, {"pair": "Fe1–Fe1", "distance_Å": 7.94, "neighbours": 2, "spins": "parallel", "J_meV": -0.15}]}, "ground_state": {"method": "r²SCAN+U+rVV10", "program": "dft", "energy_above_hull_meV_per_atom": 63, "magnetic_order": "ferrimagnetic"}, "notes_on_the_results": {"notes": ["They are fitted to E = −Σ J e·e over pairs of unit vectors, so a positive J favours parallel spins. There are 16 couplings, out to 7.9 Å, which take in those of longer bonds. Of the couplings, 4 are too small to tell from none, and taken as none. The fit misses the energies by 0.09 meV per spin, where those energies span 28 meV per spin.", "All of one atom's couplings add up to: Fe1 +26.4, Fe2 +25.5 meV. In such a sum each counts as positive where it favours this order. In the model, parallel spins lie 28 meV per spin above this order, with the structure held.", "Cooled in UppASD, the model ends in another collinear order, 0.37 meV per spin below this order. That gain is 2.8% of the cooled state's energy. In that state the Fe2–Fe2 pairs at 6.52 Å that are parallel in this order have a mean cosine of −1.00, and the Fe1–Fe2 pairs at 7.20 Å that are opposed in this order have a mean cosine of +1.00.", "In a classical Monte Carlo (UppASD) the cooled state orders at 32 K, against 103 K in mean field. Since that state isn't the collinear order that was calculated, neither of its temperatures is given as a value. In a ferrimagnet the Curie–Weiss temperature describes only the susceptibility far above the transition, and says little about the transition itself.", "With the same couplings, quantum spins that all had one S would have mean-field and Curie–Weiss temperatures (S + 1)/S times as large as these classical ones. But the model's moments differ in size, and if the real spins do too, no such factor holds.", "The remaining notes are on the crystal's structure and ground state.", "The crystal's relaxation moved far from the starting structure.", "The crystal's relaxation began in space group P2_1/c with 22 atoms in the primitive cell, and didn't keep that symmetry."]}, "run_times": {"this_property": ["r²SCAN+U+rVV10 single point, 23 runs (spin-polarised): from 24 s (22 atoms, 18 k-points) to 1.8 min (44 atoms, 12 k-points) on 16 vCPUs (Intel Xeon), summing to 26 min.", "UppASD, classical Heisenberg Monte Carlo temperature scan with the model's ground state (4 spins and 24 couplings per cell, supercells of some thousands of spins): 32 s on 16 vCPUs (AMD EPYC).", "Together these used 7.2 vCPU-hours."]}}